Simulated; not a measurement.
{"property": "core-level binding energies and their shifts (XPS)", "surface": "amorphous Al₂O₃ with 7.2 F per nm²", "species": "CF2 (difluorocarbene), after a reaction on the surface. It is split into CF (bonded to the surface's Al and O) and F (bonded to the surface's Al). Within the adsorbate 1 C–F bond opened. Within the slab 2 Al–O and 1 Al–F bonds opened and 1 Al–F bond formed.", "structure_from": "r²SCAN+rVV10 in our DFT code relaxed it, after a search with a learned potential. That search was for the whole adsorbate and met this product on the way, so other products may lie lower, and the barrier to it wasn't calculated. In that functional it lies at -3.10 eV from the clean slab and the free adsorbate.", "series": ["Core levels of the products of the adsorption of CF2 on amorphous Al₂O₃, changing how the surface is ended"], "slab": "The slab was cut from a glass that the learned potential PET-MAD-S 1.6 quenched from the melt, and that r²SCAN+rVV10 relaxed to zero stress. Its lower part is held, and carries three split water molecules. That potential placed the water, and annealed the slab, and r²SCAN+rVV10 then chose among several forms. The top's F atoms took the places of the hydroxyls from four split water molecules. Here its cell has 36 Al, 53 O, 10 F, 6 H and C in all, on 1.11 nm², which makes 0.90 of the added species per nm². This is one patch of 1.1 nm² of one glass, whose sites differ from each other and from other patches'. The clean face is metastable, as a rearranged form of a slab of 103 atoms lies about 1.2 eV lower in r²SCAN+rVV10.", "definition": "A binding energy is the energy that takes one electron out of that atom's core shell, with the other electrons relaxed and the nuclei held, as in the main line of an X-ray photoelectron spectrum (XPS). It counts from the clean face's vacuum level, with the substrate's own lines held where they are on the clean face, as spectra are aligned in practice. A measured spectrum counts from the sample's Fermi level, and so lies several eV lower, so it's the distances between the lines here, the substrate's included, that compare with one. A shift is this line less the other, so that a positive one is a higher binding energy. Its initial-state part is the change in the depth of the shell's Kohn–Sham level without a hole, and its final-state part is the rest, which is negative where the hole is better screened. Satellites, multiplets and vibrations are left out.", "method": "Plane-wave PAW DFT in VASP 6.6.1, in r²SCAN, HSE06 and PBEsol, all on that one structure, with a cutoff of 450 eV, real-space projectors, Gaussian smearing of 0.05 eV, the Γ point, and the Coulomb kernel cut off across the vacuum. The PAW files are Al_GW, O, F, H and C. Each energy is the difference of two self-consistent total energies, with and without the hole (ΔSCF). The hole is spherical and has no spin, and the rest of the core is frozen. The runs have no spin. The electron leaves the slab. Our own classical correction turns the thin slab, with a hole in every cell, into a thick solid with one hole. It treats the hole as a charge in a layered dielectric (after Komsa and Pasquarello, Phys. Rev. Lett. 110, 095505, 2013), whose permittivity is the slab's own answer to a field in r²SCAN. With a hole the bands' fillings are held, with few or no empty bands, so VASP's warnings of too few bands and of their order are expected. The energy is minimised until a step gains under 3 meV, or for at most 16 steps (twice, if those still gain over 30), in PBEsol from the ground state's orbitals, and then in each other functional from the last one's. That aims at the state which grows out of the ground state, though where the hole pulls an empty level down, electrons can drift into it. Charges are Bader's, from critic2, and count the hole's own. They're only a rough guide to a shift, since a hole makes its atom's basin swell, and the border between two atoms of one element moves easily. So a species' gain of Bader electrons overstates what the hole draws from the slab, most of all where its atom is bonded to the surface. A bond here is a distance within about 0.4 Å of the sum of two covalent radii.", "scale": "The calculation gives only differences, so each functional is made to match one measured line of each element, which no shift depends on: F 1s at 694.31 eV in HF gas (as given by Beach, 1985); C 1s at 290.84 eV in CH4 gas (as given by Wang and Chong, 2025); Al 2p3/2 at 72.7 eV from the Fermi level in aluminium (as given by Preobrajenski et al., 2021), with HSE06 made to match r²SCAN on AlCl3 gas instead; O 1s at 539.9 eV in H2O gas (as given by Ozaki et al., 2016). ", "known_errors": "Our lab check was on OH, water and small molecules on oxides, half of them on TiO₂. r²SCAN missed 14 measured shifts between two lines of one element in one sample by 0.30 eV on average, or 11% of their mean size (HSE06 by 0.31 eV and PBEsol by 0.29 eV), and by 1.1 at most, and had the right sign in 14 of the 14 of 0.2 eV or more. It missed 4 distances between lines of unlike elements by 0.34 eV on average, or 0.16% (HSE06 by 0.26 eV and PBEsol by 0.53 eV), and by 0.5 at most. That met our own marks. It had no case like this one, with such a species on this sort of substrate, so these values' errors may be larger. The scale of Al is set in a metallic crystal, and carries over to other materials less well. On such scales r²SCAN's binding energies of gases were off from measurements by -0.1 to +0.1 eV for Sn, -1.2 to -0.3 eV for Ti, -1.1 to -0.3 eV for Cr, +0.3 to +0.4 eV for Fe and +0.2 to +0.9 eV for Co (at most 0.3%), and no other element was tested. A distance between such a line and another element's has that error too, and shifts between like compounds should be surer. On the molecules by which we chose the PAW files, r²SCAN's shifts differed on average from those of all-electron PySCF, whose whole core relaxes, by 0.03 eV for F (3%; 8 molecules; 0.01 eV in the final-state part alone), 0.05 eV for C (1%; 10 molecules; 0.03 eV in the final-state part alone), 0.15 eV for Al (6%; 6 molecules; 0.09 eV in the final-state part alone) and 0.03 eV for O (2%; 8 molecules; 0.05 eV in the final-state part alone). In tests on a few insulators and semiconductors, a line moved by 0.03 eV on average and 0.16 at most with the holes twice as far apart, at the same coverage (21 holes, in PBEsol); by 0.03 eV on average and 0.10 at most with a thicker slab (9 holes, in PBEsol); by 0.01 eV on average and 0.08 at most with a finer k-mesh (15 holes, in PBEsol); by 0.03 eV on average and 0.13 at most with a cutoff of 600 eV and exact projectors (9 holes, in r²SCAN). Between our thin slabs of one compound, the distance of the substrate's own lines from each other varies by up to about 0.4 eV (0.7 in SrTiO₃). No shift of a surface species from a free molecule was checked against measurements, and such a one also has the error of the face's vacuum level. The lines are for this coverage, and include the field of the species in the other cells. In three PBEsol tests outside metals, a quarter of the coverage moved a line by 0.14 to 0.37 eV, or 14 to 27% of the species' change to the vacuum level. A line also depends on its structure: bonds 0.02 Å shorter moved one molecule's Hf 4f by 0.22 eV.", "not_calculated": "The lines of 1 further sort of atom in or beside the species.", "substrate": {"about": "Its own lines are of a hole on one atom near the clean slab's middle, which is only 5 Å under its outermost atoms, moved by their initial-state shifts to the mean of that element's atoms there.", "binding_energy_eV": {"Al 2p3/2": {"r²SCAN": 81.18, "HSE06": 81.2, "PBEsol": 80.92}, "O 1s": {"r²SCAN": 537.72, "HSE06": 537.72, "PBEsol": 537.74}}, "standard_deviation_of_those_atoms'_levels_in_r²SCAN_eV": {"Al": 0.41, "O": 0.36}, "electronic_permittivity_in_the_slab's_middle_in_r²SCAN": 2.7, "change_of_the_vacuum_level_from_the_clean_face's_in_r²SCAN_eV": 0.42}, "lines": [{"line": "F 1s", "atom": "F1", "which_is": "F, bonded to Al of the surface", "atoms_like_it_with_itself": 1, "bond_lengths_ang": {"surface Al": [1.66]}, "height_over_the_clean_face's_outermost_heavy_atom_ang": 0.4, "binding_energy_eV": {"r²SCAN": 691.56, "HSE06": 691.51, "PBEsol": 691.49}, "shifts": [{"from": "free CF2's F bonded to C", "eV": {"r²SCAN": -3.93, "HSE06": -3.95, "PBEsol": -4.04}, "initial-state_part_in_r²SCAN_eV": -2.83, "final-state_part_in_r²SCAN_eV": -1.1}], "in_r²SCAN": {"bader_charge_without_and_with_the_hole_e": [-0.85, 0.0], "species'_gain_of_bader_electrons_with_the_hole": 0.17, "correction_for_the_hole's_images_already_included_eV": 3.01}}, {"line": "C 1s", "atom": "C2", "which_is": "C in CF, bonded to F, and to O and Al of the surface", "atoms_like_it_with_itself": 1, "bond_lengths_ang": {"F": [1.32], "surface O": [1.23], "surface Al": [2.05]}, "height_over_the_clean_face's_outermost_heavy_atom_ang": -1.2, "rerun": "So r²SCAN and HSE06 were run again from r²SCAN's own ground state, which stops sooner, with less of that transfer, and those are the values here. Where a transfer is real, the first value may be the better one. PBEsol's correction for the images takes the new dipole too. At first r²SCAN gave 295.44 eV.", "doubt": "Its energy was slow to settle, probably as electrons drifted into a level that the hole pulls down. So every functional's value may include some or all of that transfer, and a measured line may be split, or lie higher. ", "binding_energy_eV": {"r²SCAN": 295.84, "HSE06": 296.26, "PBEsol": 295.59}, "shifts": [{"from": "free CF2's C bonded to 2 F", "eV": {"r²SCAN": -2.36, "HSE06": -2.31, "PBEsol": -2.53}, "initial-state_part_in_r²SCAN_eV": 0.33, "final-state_part_in_r²SCAN_eV": -2.69}], "in_r²SCAN": {"bader_charge_without_and_with_the_hole_e": [1.18, 0.63], "species'_gain_of_bader_electrons_with_the_hole": 1.1, "correction_for_the_hole's_images_already_included_eV": 2.67}}, {"line": "F 1s", "atom": "F3", "which_is": "F in CF, bonded to C", "atoms_like_it_with_itself": 1, "bond_lengths_ang": {"C": [1.32]}, "height_over_the_clean_face's_outermost_heavy_atom_ang": -0.4, "binding_energy_eV": {"r²SCAN": 693.9, "HSE06": 693.95, "PBEsol": 693.82}, "shifts": [{"from": "free CF2's F bonded to C", "eV": {"r²SCAN": -1.59, "HSE06": -1.51, "PBEsol": -1.71}, "initial-state_part_in_r²SCAN_eV": 0.08, "final-state_part_in_r²SCAN_eV": -1.67}], "in_r²SCAN": {"bader_charge_without_and_with_the_hole_e": [-0.65, 0.06], "species'_gain_of_bader_electrons_with_the_hole": 0.33, "correction_for_the_hole's_images_already_included_eV": 2.81}}, {"line": "Al 2p3/2", "atom": "Al4", "which_is": "surface Al bonded to 2 F and O, and to F of the species", "atoms_like_it_with_itself": 1, "bond_lengths_ang": {"F": [1.64, 1.8], "O": [1.76], "species F": [1.66]}, "height_over_the_clean_face's_outermost_heavy_atom_ang": 0.0, "binding_energy_eV": {"r²SCAN": 81.3, "HSE06": 81.33, "PBEsol": 81.06}, "shifts": [{"from": "the substrate's own line", "eV": {"r²SCAN": 0.12, "HSE06": 0.14, "PBEsol": 0.13}, "initial-state_part_in_r²SCAN_eV": -0.83, "final-state_part_in_r²SCAN_eV": 0.95}], "in_r²SCAN": {"bader_charge_without_and_with_the_hole_e": [2.51, 3.05], "correction_for_the_hole's_images_already_included_eV": 2.95}}, {"line": "O 1s", "atom": "O5", "which_is": "surface O bonded to Al, and to C of the species", "atoms_like_it_with_itself": 1, "bond_lengths_ang": {"Al": [1.86], "species C": [1.23]}, "height_over_the_clean_face's_outermost_heavy_atom_ang": -2.0, "binding_energy_eV": {"r²SCAN": 540.11, "HSE06": 540.15, "PBEsol": 540.03}, "shifts": [{"from": "the substrate's own line", "eV": {"r²SCAN": 2.39, "HSE06": 2.43, "PBEsol": 2.29}, "initial-state_part_in_r²SCAN_eV": 1.76, "final-state_part_in_r²SCAN_eV": 0.63}], "in_r²SCAN": {"bader_charge_without_and_with_the_hole_e": [-1.35, -0.78], "correction_for_the_hole's_images_already_included_eV": 2.71}}, {"line": "F 1s", "atom": "F6", "which_is": "surface F bonded to 2 Al", "atoms_like_it_with_itself": 1, "bond_lengths_ang": {"Al": [1.8, 1.87]}, "height_over_the_clean_face's_outermost_heavy_atom_ang": 0.1, "binding_energy_eV": {"r²SCAN": 692.98, "HSE06": 692.92, "PBEsol": 692.89}, "in_r²SCAN": {"bader_charge_without_and_with_the_hole_e": [-0.87, -0.03], "correction_for_the_hole's_images_already_included_eV": 2.94}}, {"line": "Al 2p3/2", "atom": "Al7", "which_is": "surface Al bonded to F and 2 O, and to C of the species", "atoms_like_it_with_itself": 1, "bond_lengths_ang": {"F": [1.64], "O": [1.74, 1.83], "species C": [2.05]}, "height_over_the_clean_face's_outermost_heavy_atom_ang": -1.1, "binding_energy_eV": {"r²SCAN": 80.57, "HSE06": 80.61, "PBEsol": 80.33}, "shifts": [{"from": "the substrate's own line", "eV": {"r²SCAN": -0.61, "HSE06": -0.59, "PBEsol": -0.6}, "initial-state_part_in_r²SCAN_eV": -1.02, "final-state_part_in_r²SCAN_eV": 0.41}], "in_r²SCAN": {"bader_charge_without_and_with_the_hole_e": [2.47, 2.89], "correction_for_the_hole's_images_already_included_eV": 2.77}}], "agreement_of_the_functionals": {"shifts_whose_sign_they_agree_on": 6, "shifts_whose_sign_they_disagree_on": 0, "their_mean_span": "0.12 eV, or 6% of the shifts' mean size"}, "clean_face's_top_atoms'_binding_energies_in_r²SCAN_eV": ["F bonded to 2 Al, 0.0 Å deep: 692.31", "F bonded to 2 Al, 1.3 Å deep: 693.33", "Al bonded to 2 F and 2 O, 1.0 Å deep: 81.18", "Al bonded to 2 F and 2 O, 2.4 Å deep: 81.94", "O bonded to 3 Al, 2.1 Å deep: 537.58", "O bonded to 3 Al, 2.3 Å deep: 538.76", "F bonded to Al, 0.5 Å deep: 690.53", "F bonded to Al, 1.5 Å deep: 691.86", "Al bonded to 2 F and 3 O, 1.5 Å deep: 81.08", "Al bonded to F and 4 O, 2.0 Å deep: 82.10", "Al bonded to 4 O and 2 F, 2.7 Å deep: 81.97", "Al bonded to 4 O, 2.9 Å deep: 80.53", "Al bonded to 4 O, 2.7 Å deep: 81.53"], "structure": {"about": "In Å, with z along the outward normal. The atoms with lines are numbered, and the rest of the species and the slab's nearest atoms follow.", "cell_ang": [[10.363, 0.0, 0.0], [-0.074, 10.699, 0.0], [0.0, 0.0, 22.0]], "atoms": ["F1 0.00 0.00 0.00", "C2 1.14 -2.21 -1.58", "F3 1.91 -2.95 -0.79", "Al4 0.58 1.51 -0.37", "O5 1.76 -1.50 -2.37", "F6 -0.61 2.85 -0.27", "Al7 -0.90 -2.18 -1.42", "F -1.39 -2.66 0.06", "F 1.99 1.93 0.35", "O -1.36 -0.77 -2.35", "O 0.50 1.77 -2.12", "O -1.65 -3.20 -2.75", "Al 2.85 -1.19 -3.84", "Al -0.56 3.29 -2.08", "F 2.63 0.53 -3.48", "F 0.83 4.40 -1.66", "O 3.27 -2.93 -3.96", "Al -2.39 -1.72 -3.60", "O -2.02 2.23 -2.48", "O 1.70 -1.17 -5.25", "O 0.76 -4.55 -3.55", "F 3.34 -5.24 -2.36", "O -1.62 -6.05 -2.66", "Al -1.03 -4.63 -3.54", "F -3.88 -1.39 -2.48", "Al 2.03 -3.97 -4.59", "Al 1.40 1.84 -3.71", "O 4.61 -0.97 -4.26", "Al -1.43 0.75 -3.19", "O -0.06 0.77 -4.33", "O -1.08 -1.91 -4.99"]}, "run_times": ["the ground state of a slab in VASP, in PBEsol and then r²SCAN and then HSE06, with its answer to a field (106 atoms): 839 s on 16 vCPUs (AMD EPYC).", "a core hole of a slab in VASP, in PBEsol and then r²SCAN and then HSE06, 7 runs (106 atoms): 327 to 828 s each on 16 vCPUs (AMD EPYC, Intel Xeon).", "a core hole of a slab in VASP, in r²SCAN and then HSE06 (106 atoms): 1,181 s on 16 vCPUs (AMD EPYC)."]}